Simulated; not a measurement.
{"material": "amorphous P₀.₈Be₀.₂O₁.₃₄N₀.₅₇ on GaN", "family": "amorphous insulators on GaN and silicon carbide", "design": {"channel": "GaN", "host": "P", "guest": "Be", "share": 0.2, "nitrogen": 0.3}, "what": "one periodic stack of amorphous P₀.₈Be₀.₂O₁.₃₄N₀.₅₇ and GaN(0001), with two interfaces", "formula": "Be9Ga120H18N148O66P36", "method": "Quenched from the melt with the learned potential PET-MAD, and partly relaxed in r²SCAN with the channel's inner planes held. The barriers use this stack's line-up, HSE06 edges for the channel, and dielectric-dependent PBE0 edges for the vibrating glass. The channel is two mirrored halves, whose backs are capped with hydrogen and face each other across a gap.", "check_against_measurements": {"summary": "Barriers for holes were compared with 18 photoemission values from three groups, mostly of simple oxides on GaN. A change of insulator within one group's values was 0.63 eV off, against 1.03 eV for predicting no change, but among the metal oxides alone it was hardly better than predicting no change. Barriers for electrons failed the same check (1.6 eV off, no better than no change), and oxynitrides, the interface's own dipole and the other properties are unchecked.", "properties": {"barrier for holes": {"bar": "missed, with an error in a change of 0.63 eV, where 0.5 was allowed and predicting no change gives 1.03", "least_change_taken_as_resolved": "0.65 eV"}}, "failed": {"barrier for electrons": "an error in a change of 1.63 eV, against a bar of 0.50 and 1.60 for predicting no change"}}, "known_limit": "Against 12 measured cases on GaN and SiC, ten of this method's conduction edges were within about 0.8 eV, as often high as low. MgO's was about 3 eV too low, and that of an oxide of Al and Ti 1.5 eV too high. So a change in the barrier for electrons between insulators was no better than predicting none.", "caveats": ["By our own rule, a cell is partly crystallised if its cations' strongest Bragg peak is over half a perfect crystal's. Glassy ones have 0.15 to 0.4 of it, and some lie between.", "The hybrid's gaps of these glasses can miss those of real films by about 2 eV either way. Silica's is 9.9 eV against a measured 8.9 (Afanas'ev and Stesmans, 2000), and MgO's barriers on GaN are 2.3 eV for holes and 0.1 for electrons, against a measured 1.2 and 2.8 (Supardan and colleagues, 2019)."], "quench_ps": 13.8, "partly_crystallised": false, "strongest_bragg_peak_of_the_cations": 0.226, "barriers_ev": {"electrons": null, "holes": null}, "r2scan_gap_at_one_k_point_ev": 0.052, "largest_force_left_ev_angstrom": 0.052, "structure_from_learned_potential": {"lattice_angstrom": [[9.567, 5.524, 0.0], [-9.567, 5.524, 0.0], [0.0, 0.0, 50.42]], "sites_fractional": [["Ga", 0.0009, 0.5007, 0.5591], ["Ga", 0.17, 0.8399, 0.5555], ["Ga", 0.9965, 0.0099, 0.5563], ["Ga", 0.1751, 0.3369, 0.5553], ["Ga", 0.3277, 0.6654, 0.5579], ["Ga", 0.3341, 0.167, 0.554], ["Ga", 0.5051, 0.5081, 0.5534], ["Ga", 0.6704, 0.8378, 0.5572], ["Ga", 0.5008, 0.0037, 0.5545], ["Ga", 0.668, 0.334, 0.5542], ["Ga", 0.8501, 0.6745, 0.5558], ["Ga", 0.8313, 0.1692, 0.5524], ["N", 0.1646, 0.6678, 0.5447], ["N", 0.3365, 0.0035, 0.5411], ["N", 0.1667, 0.1683, 0.5436], ["N", 0.3358, 0.5062, 0.5423], ["N", 0.4985, 0.8309, 0.5458], ["N", 0.502, 0.3381, 0.5439], ["N", 0.6791, 0.6743, 0.545], ["N", 0.8304, 0.002, 0.5422], ["N", 0.6666, 0.1689, 0.5412], ["N", 0.8367, 0.5015, 0.5441], ["N", 0.0061, 0.8483, 0.5436], ["N", 0.0045, 0.3363, 0.5452], ["Ga", 0.1665, 0.6666, 0.5055], ["Ga", 0.3336, 0.0, 0.5036], ["Ga", 0.1661, 0.1663, 0.5046], ["Ga", 0.3331, 0.5012, 0.5042], ["Ga", 0.4994, 0.8323, 0.5055], ["Ga", 0.5002, 0.3335, 0.5044], ["Ga", 0.6694, 0.6687, 0.505], ["Ga", 0.833, 0.9995, 0.504], ["Ga", 0.6659, 0.1664, 0.5034], ["Ga", 0.8346, 0.5004, 0.5049], ["Ga", 0.0014, 0.836, 0.5047], ["Ga", 0.0013, 0.335, 0.505], ["N", 0.0, 0.5, 0.4923], ["N", 0.1667, 0.8333, 0.4923], ["N", 0.0, 0.0, 0.4923], ["N", 0.1667, 0.3333, 0.4923], ["N", 0.3333, 0.6667, 0.4923], ["N", 0.3333, 0.1667, 0.4923], ["N", 0.5, 0.5, 0.4923], ["N", 0.6667, 0.8333, 0.4923], ["N", 0.5, 0.0, 0.4923], ["N", 0.6667, 0.3333, 0.4923], ["N", 0.8333, 0.6667, 0.4923], ["N", 0.8333, 0.1667, 0.4923], ["Ga", 0.0, 0.5, 0.4535], ["Ga", 0.1667, 0.8333, 0.4535], ["Ga", 0.0, 0.0, 0.4535], ["Ga", 0.1667, 0.3333, 0.4535], ["Ga", 0.3333, 0.6667, 0.4535], ["Ga", 0.3333, 0.1667, 0.4535], ["Ga", 0.5, 0.5, 0.4535], ["Ga", 0.6667, 0.8333, 0.4535], ["Ga", 0.5, 0.0, 0.4535], ["Ga", 0.6667, 0.3333, 0.4535], ["Ga", 0.8333, 0.6667, 0.4535], ["Ga", 0.8333, 0.1667, 0.4535], ["N", 0.1667, 0.6667, 0.4408], ["N", 0.3333, 1.0, 0.4408], ["N", 0.1667, 0.1667, 0.4408], ["N", 0.3333, 0.5, 0.4408], ["N", 0.5, 0.8333, 0.4408], ["N", 0.5, 0.3333, 0.4408], ["N", 0.6667, 0.6667, 0.4408], ["N", 0.8333, 1.0, 0.4408], ["N", 0.6667, 0.1667, 0.4408], ["N", 0.8333, 0.5, 0.4408], ["N", 0.0, 0.8333, 0.4408], ["N", 1.0, 0.3333, 0.4408], ["Ga", 0.1667, 0.6667, 0.4019], ["Ga", 0.3333, 1.0, 0.4019], ["Ga", 0.1667, 0.1667, 0.4019], ["Ga", 0.3333, 0.5, 0.4019], ["Ga", 0.5, 0.8333, 0.4019], ["Ga", 0.5, 0.3333, 0.4019], ["Ga", 0.6667, 0.6667, 0.4019], ["Ga", 0.8333, 1.0, 0.4019], ["Ga", 0.6667, 0.1667, 0.4019], ["Ga", 0.8333, 0.5, 0.4019], ["Ga", 0.0, 0.8333, 0.4019], ["Ga", 1.0, 0.3333, 0.4019], ["N", 0.0, 0.5, 0.3893], ["N", 0.1667, 0.8333, 0.3893], ["N", 0.0, 0.0, 0.3893], ["N", 0.1667, 0.3333, 0.3893], ["N", 0.3333, 0.6667, 0.3893], ["N", 0.3333, 0.1667, 0.3893], ["N", 0.5, 0.5, 0.3893], ["N", 0.6667, 0.8333, 0.3893], ["N", 0.5, 0.0, 0.3893], ["N", 0.6667, 0.3333, 0.3893], ["N", 0.8333, 0.6667, 0.3893], ["N", 0.8333, 0.1667, 0.3893], ["Ga", 0.0, 0.5, 0.3504], ["Ga", 0.1667, 0.8333, 0.3504], ["Ga", 0.0, 0.0, 0.3504], ["Ga", 0.1667, 0.3333, 0.3504], ["Ga", 0.3333, 0.6667, 0.3504], ["Ga", 0.3333, 0.1667, 0.3504], ["Ga", 0.5, 0.5, 0.3504], ["Ga", 0.6667, 0.8333, 0.3504], ["Ga", 0.5, 0.0, 0.3504], ["Ga", 0.6667, 0.3333, 0.3504], ["Ga", 0.8333, 0.6667, 0.3504], ["Ga", 0.8333, 0.1667, 0.3504], ["N", 0.1667, 0.6667, 0.3377], ["N", 0.3333, 1.0, 0.3377], ["N", 0.1667, 0.1667, 0.3377], ["N", 0.3333, 0.5, 0.3377], ["N", 0.5, 0.8333, 0.3377], ["N", 0.5, 0.3333, 0.3377], ["N", 0.6667, 0.6667, 0.3377], ["N", 0.8333, 1.0, 0.3377], ["N", 0.6667, 0.1667, 0.3377], ["N", 0.8333, 0.5, 0.3377], ["N", 0.0, 0.8333, 0.3377], ["N", 1.0, 0.3333, 0.3377], ["H", 0.3333, 1.0, 0.3175], ["H", 0.1667, 0.1667, 0.3175], ["H", 0.3333, 0.5, 0.3175], ["H", 0.5, 0.8333, 0.3175], ["H", 0.6667, 0.6667, 0.3175], ["H", 0.6667, 0.1667, 0.3175], ["H", 0.8333, 0.5, 0.3175], ["H", 0.0, 0.8333, 0.3175], ["H", 1.0, 0.3333, 0.3175], ["Ga", 0.9895, 0.4914, 0.001], ["Ga", 0.1804, 0.8235, 0.9972], ["Ga", 0.0026, 0.0002, 0.0034], ["Ga", 0.1685, 0.3398, 0.0022], ["Ga", 0.3255, 0.674, 0.9985], ["Ga", 0.3318, 0.1633, 0.0024], ["Ga", 0.5028, 0.5027, 0.0005], ["Ga", 0.665, 0.8274, 0.9992], ["Ga", 0.5089, 0.9957, 0.0027], ["Ga", 0.6631, 0.321, 0.998], ["Ga", 0.8301, 0.6614, 0.9997], ["Ga", 0.8341, 0.1657, 0.9995], ["N", 0.1547, 0.6545, 0.0141], ["N", 0.337, 0.9967, 0.0119], ["N", 0.1665, 0.1688, 0.0137], ["N", 0.3359, 0.5076, 0.0114], ["N", 0.4992, 0.8248, 0.0133], ["N", 0.5011, 0.3313, 0.0112], ["N", 0.6694, 0.6665, 0.014], ["N", 0.8332, 0.9973, 0.0113], ["N", 0.6713, 0.1663, 0.0143], ["N", 0.8234, 0.4929, 0.0124], ["N", 0.0086, 0.8318, 0.0088], ["N", 0.9981, 0.3306, 0.0138], ["Ga", 0.1652, 0.6647, 0.052], ["Ga", 0.3335, 0.9986, 0.0515], ["Ga", 0.167, 0.1678, 0.0526], ["Ga", 0.3344, 0.5025, 0.0511], ["Ga", 0.4998, 0.8311, 0.0518], ["Ga", 0.5019, 0.3341, 0.0511], ["Ga", 0.6672, 0.667, 0.0519], ["Ga", 0.8319, 0.9999, 0.0515], ["Ga", 0.668, 0.1678, 0.0522], ["Ga", 0.8316, 0.4986, 0.0513], ["Ga", 0.0014, 0.8316, 0.0509], ["Ga", 0.9993, 0.3334, 0.0521], ["N", 0.0, 0.5, 0.0642], ["N", 0.1667, 0.8333, 0.0642], ["N", 0.0, 0.0, 0.0642], ["N", 0.1667, 0.3333, 0.0642], ["N", 0.3333, 0.6667, 0.0642], ["N", 0.3333, 0.1667, 0.0642], ["N", 0.5, 0.5, 0.0642], ["N", 0.6667, 0.8333, 0.0642], ["N", 0.5, 0.0, 0.0642], ["N", 0.6667, 0.3333, 0.0642], ["N", 0.8333, 0.6667, 0.0642], ["N", 0.8333, 0.1667, 0.0642], ["Ga", 0.0, 0.5, 0.103], ["Ga", 0.1667, 0.8333, 0.103], ["Ga", 0.0, 0.0, 0.103], ["Ga", 0.1667, 0.3333, 0.103], ["Ga", 0.3333, 0.6667, 0.103], ["Ga", 0.3333, 0.1667, 0.103], ["Ga", 0.5, 0.5, 0.103], ["Ga", 0.6667, 0.8333, 0.103], ["Ga", 0.5, 0.0, 0.103], ["Ga", 0.6667, 0.3333, 0.103], ["Ga", 0.8333, 0.6667, 0.103], ["Ga", 0.8333, 0.1667, 0.103], ["N", 0.1667, 0.6667, 0.1157], ["N", 0.3333, 1.0, 0.1157], ["N", 0.1667, 0.1667, 0.1157], ["N", 0.3333, 0.5, 0.1157], ["N", 0.5, 0.8333, 0.1157], ["N", 0.5, 0.3333, 0.1157], ["N", 0.6667, 0.6667, 0.1157], ["N", 0.8333, 1.0, 0.1157], ["N", 0.6667, 0.1667, 0.1157], ["N", 0.8333, 0.5, 0.1157], ["N", 0.0, 0.8333, 0.1157], ["N", 1.0, 0.3333, 0.1157], ["Ga", 0.1667, 0.6667, 0.1545], ["Ga", 0.3333, 1.0, 0.1545], ["Ga", 0.1667, 0.1667, 0.1545], ["Ga", 0.3333, 0.5, 0.1545], ["Ga", 0.5, 0.8333, 0.1545], ["Ga", 0.5, 0.3333, 0.1545], ["Ga", 0.6667, 0.6667, 0.1545], ["Ga", 0.8333, 1.0, 0.1545], ["Ga", 0.6667, 0.1667, 0.1545], ["Ga", 0.8333, 0.5, 0.1545], ["Ga", 0.0, 0.8333, 0.1545], ["Ga", 1.0, 0.3333, 0.1545], ["N", 0.0, 0.5, 0.1672], ["N", 0.1667, 0.8333, 0.1672], ["N", 0.0, 0.0, 0.1672], ["N", 0.1667, 0.3333, 0.1672], ["N", 0.3333, 0.6667, 0.1672], ["N", 0.3333, 0.1667, 0.1672], ["N", 0.5, 0.5, 0.1672], ["N", 0.6667, 0.8333, 0.1672], ["N", 0.5, 0.0, 0.1672], ["N", 0.6667, 0.3333, 0.1672], ["N", 0.8333, 0.6667, 0.1672], ["N", 0.8333, 0.1667, 0.1672], ["Ga", 0.0, 0.5, 0.206], ["Ga", 0.1667, 0.8333, 0.206], ["Ga", 0.0, 0.0, 0.206], ["Ga", 0.1667, 0.3333, 0.206], ["Ga", 0.3333, 0.6667, 0.206], ["Ga", 0.3333, 0.1667, 0.206], ["Ga", 0.5, 0.5, 0.206], ["Ga", 0.6667, 0.8333, 0.206], ["Ga", 0.5, 0.0, 0.206], ["Ga", 0.6667, 0.3333, 0.206], ["Ga", 0.8333, 0.6667, 0.206], ["Ga", 0.8333, 0.1667, 0.206], ["N", 0.1667, 0.6667, 0.2187], ["N", 0.3333, 1.0, 0.2187], ["N", 0.1667, 0.1667, 0.2187], ["N", 0.3333, 0.5, 0.2187], ["N", 0.5, 0.8333, 0.2187], ["N", 0.5, 0.3333, 0.2187], ["N", 0.6667, 0.6667, 0.2187], ["N", 0.8333, 1.0, 0.2187], ["N", 0.6667, 0.1667, 0.2187], ["N", 0.8333, 0.5, 0.2187], ["N", 0.0, 0.8333, 0.2187], ["N", 1.0, 0.3333, 0.2187], ["H", 0.3333, 1.0, 0.239], ["H", 0.1667, 0.1667, 0.239], ["H", 0.3333, 0.5, 0.239], ["H", 0.5, 0.8333, 0.239], ["H", 0.6667, 0.6667, 0.239], ["H", 0.6667, 0.1667, 0.239], ["H", 0.8333, 0.5, 0.239], ["H", 0.0, 0.8333, 0.239], ["H", 1.0, 0.3333, 0.239], ["O", 0.8308, 0.2102, 0.6739], ["P", 0.3202, 0.8994, 0.7039], ["O", 0.1373, 0.4553, 0.7268], ["O", 0.4945, 0.5489, 0.5891], ["N", 0.1803, 0.8881, 0.8226], ["O", 0.0344, 0.8708, 0.7081], ["P", 0.2201, 0.7716, 0.8241], ["Be", 0.267, 0.95, 0.656], ["O", 0.4202, 0.2514, 0.6677], ["P", 0.7443, 0.4344, 0.8507], ["N", 0.1631, 0.6675, 0.7993], ["N", 0.2624, 0.2287, 0.9211], ["O", 0.7053, 0.8787, 0.5939], ["N", 0.6042, 0.9718, 0.6667], ["O", 0.4232, 0.068, 0.846], ["O", 0.4413, 0.8071, 0.928], ["O", 0.3333, 0.1398, 0.5902], ["N", 0.5112, 0.0486, 0.592], ["O", 0.2312, 0.817, 0.9196], ["O", 0.3932, 0.8414, 0.8283], ["N", 0.8693, 0.3507, 0.7189], ["O", 0.731, 0.383, 0.8791], ["O", 0.8577, 0.205, 0.8139], ["Be", 0.28, 0.0352, 0.8349], ["O", 0.961, 0.0569, 0.5917], ["O", 0.1901, 0.114, 0.6935], ["P", 0.3418, 0.8408, 0.9419], ["N", 0.6391, 0.0423, 0.838], ["P", 0.1974, 0.2478, 0.8486], ["P", 0.6599, 0.1757, 0.6037], ["O", 0.5273, 0.5331, 0.9642], ["O", 0.3807, 0.4802, 0.6315], ["O", 0.2191, 0.3006, 0.6633], ["O", 0.235, 0.334, 0.7542], ["O", 0.8487, 0.3419, 0.9207], ["O", 0.471, 0.9177, 0.8769], ["N", 0.1753, 0.6779, 0.8513], ["P", 0.6662, 0.6559, 0.9531], ["O", 0.137, 0.2003, 0.8777], ["N", 0.0383, 0.2508, 0.9196], ["P", 0.1886, 0.1081, 0.9455], ["Be", 0.0858, 0.1896, 0.7555], ["N", 0.0028, 0.4965, 0.598], ["P", 0.0331, 0.2436, 0.9505], ["O", 0.8516, 0.2468, 0.8645], ["O", 0.9685, 0.2168, 0.7428], ["O", 0.6552, 0.8392, 0.702], ["P", 0.6018, 0.9388, 0.6969], ["O", 0.2409, 0.3486, 0.5907], ["P", 0.0615, 0.7657, 0.6866], ["N", 0.2934, 0.9934, 0.7254], ["O", 0.3418, 0.0211, 0.6306], ["P", 0.5874, 0.0887, 0.9477], ["O", 0.2609, 0.5593, 0.7703], ["P", 0.16, 0.0064, 0.7208], ["N", 0.2758, 0.7689, 0.9695], ["P", 0.4326, 0.5323, 0.7034], ["N", 0.9201, 0.6275, 0.6823], ["P", 0.351, 0.4914, 0.6016], ["N", 0.6597, 0.6414, 0.9217], ["P", 0.7612, 0.1925, 0.8399], ["N", 0.6717, 0.2529, 0.9601], ["O", 0.6415, 0.8412, 0.8971], ["N", 0.8258, 0.0524, 0.635], ["P", 0.972, 0.6231, 0.6114], ["O", 0.418, 0.0114, 0.9464], ["O", 0.6822, 0.7963, 0.9633], ["O", 0.0056, 0.5012, 0.8848], ["O", 0.0531, 0.1092, 0.9588], ["N", 0.1257, 0.9565, 0.9355], ["Be", 0.532, 0.449, 0.8678], ["O", 0.3019, 0.1637, 0.9663], ["P", 0.2728, 0.4629, 0.6554], ["P", 0.4828, 0.9694, 0.8484], ["O", 0.7665, 0.7216, 0.6631], ["N", 0.1517, 0.4721, 0.6408], ["O", 0.2954, 0.4042, 0.8475], ["P", 0.119, 0.5293, 0.785], ["O", 0.2523, 0.8802, 0.589], ["O", 0.6751, 0.4621, 0.6622], ["P", 0.1748, 0.2907, 0.9042], ["O", 0.7912, 0.6423, 0.9634], ["O", 0.6268, 0.463, 0.8446], ["P", 0.604, 0.6917, 0.8988], ["N", 0.6793, 0.185, 0.6339], ["P", 0.0122, 0.2485, 0.8085], ["O", 0.6937, 0.3137, 0.5904], ["P", 0.3036, 0.2527, 0.6822], ["O", 0.6355, 0.0663, 0.9213], ["P", 0.8357, 0.3273, 0.9499], ["O", 0.3619, 0.3601, 0.7051], ["O", 0.5989, 0.9997, 0.9704], ["O", 0.4203, 0.3031, 0.8801], ["P", 0.1494, 0.5572, 0.6159], ["O", 0.2629, 0.4428, 0.8971], ["O", 0.5849, 0.5841, 0.6986], ["Be", 0.6831, 0.73, 0.6867], ["O", 0.929, 0.464, 0.9649], ["Be", 0.3551, 0.504, 0.872], ["O", 0.1307, 0.6868, 0.6249], ["O", 0.9706, 0.7035, 0.5861], ["O", 0.7776, 0.1354, 0.5901], ["Be", 0.549, 0.9157, 0.9035], ["N", 0.8582, 0.6061, 0.6301], ["O", 0.1109, 0.8619, 0.6616], ["O", 0.035, 0.1699, 0.7873], ["P", 0.9804, 0.3597, 0.7398], ["O", 0.6406, 0.2491, 0.6921], ["N", 0.884, 0.2125, 0.9615], ["P", 0.2643, 0.4761, 0.7452], ["O", 0.5103, 0.2434, 0.9213], ["N", 0.1851, 0.75, 0.6994], ["N", 0.4042, 0.5754, 0.731], ["Be", 0.8545, 0.358, 0.8894], ["P", 0.1672, 0.9094, 0.9086], ["O", 0.3708, 0.9841, 0.6782], ["O", 0.6962, 0.0792, 0.7136], ["O", 0.2984, 0.05, 0.8956], ["P", 0.8067, 0.6054, 0.6604], ["P", 0.7632, 0.234, 0.7007], ["N", 0.9895, 0.4444, 0.7664], ["O", 0.1097, 0.0671, 0.7415], ["P", 0.8212, 0.0192, 0.6052], ["O", 0.1589, 0.3625, 0.9652], ["N", 0.8956, 0.5641, 0.8439], ["N", 0.3576, 0.5587, 0.6785], ["P", 0.0237, 0.5901, 0.861], ["O", 0.1028, 0.4112, 0.8078], ["O", 0.7204, 0.3078, 0.8314], ["O", 0.248, 0.1597, 0.8365], ["P", 0.3919, 0.2118, 0.9043], ["O", 0.0628, 0.8291, 0.8884], ["O", 0.0541, 0.2123, 0.8357], ["N", 0.522, 0.5893, 0.8759], ["P", 0.7294, 0.0969, 0.6518], ["Be", 0.5861, 0.3183, 0.6729], ["O", 0.4531, 0.8801, 0.7112], ["P", 0.355, 0.0219, 0.6014], ["N", 0.2899, 0.6005, 0.5967]]}, "structure_after_r2scan": {"lattice_angstrom": [[9.567, 5.524, 0.0], [-9.567, 5.524, 0.0], [0.0, 0.0, 50.42]], "sites_fractional": [["Ga", 0.9998, 0.5006, 0.5599], ["Ga", 0.1684, 0.8387, 0.5566], ["Ga", 0.9963, 0.0096, 0.5567], ["Ga", 0.1749, 0.3364, 0.556], ["Ga", 0.3268, 0.6644, 0.5586], ["Ga", 0.334, 0.1665, 0.5546], ["Ga", 0.5042, 0.5077, 0.5542], ["Ga", 0.6703, 0.8378, 0.5577], ["Ga", 0.5003, 0.0037, 0.5551], ["Ga", 0.6682, 0.3336, 0.555], ["Ga", 0.85, 0.6745, 0.5565], ["Ga", 0.8312, 0.1687, 0.5529], ["N", 0.1641, 0.6676, 0.545], ["N", 0.3358, 0.0027, 0.5414], ["N", 0.1669, 0.1684, 0.5438], ["N", 0.3353, 0.5057, 0.5425], ["N", 0.4984, 0.831, 0.546], ["N", 0.5023, 0.3381, 0.5442], ["N", 0.6785, 0.674, 0.5453], ["N", 0.8303, 0.0019, 0.5422], ["N", 0.6666, 0.1687, 0.5414], ["N", 0.8364, 0.5013, 0.5443], ["N", 0.0058, 0.848, 0.5438], ["N", 0.0045, 0.3364, 0.5455], ["Ga", 0.1666, 0.6667, 0.5058], ["Ga", 0.3335, 0.9999, 0.504], ["Ga", 0.1662, 0.1664, 0.5049], ["Ga", 0.333, 0.5012, 0.5045], ["Ga", 0.4992, 0.8323, 0.5058], ["Ga", 0.5003, 0.3336, 0.5048], ["Ga", 0.6694, 0.6687, 0.5054], ["Ga", 0.833, 0.9995, 0.5042], ["Ga", 0.6659, 0.1664, 0.5037], ["Ga", 0.8345, 0.5003, 0.5053], ["Ga", 0.0016, 0.8361, 0.505], ["Ga", 0.0015, 0.3351, 0.5054], ["N", 0.0, 0.5, 0.4923], ["N", 0.1667, 0.8333, 0.4923], ["N", 0.0, 0.0, 0.4923], ["N", 0.1667, 0.3333, 0.4923], ["N", 0.3333, 0.6667, 0.4923], ["N", 0.3333, 0.1667, 0.4923], ["N", 0.5, 0.5, 0.4923], ["N", 0.6667, 0.8333, 0.4923], ["N", 0.5, 0.0, 0.4923], ["N", 0.6667, 0.3333, 0.4923], ["N", 0.8333, 0.6667, 0.4923], ["N", 0.8333, 0.1667, 0.4923], ["Ga", 0.0, 0.5, 0.4535], ["Ga", 0.1667, 0.8333, 0.4535], ["Ga", 0.0, 0.0, 0.4535], ["Ga", 0.1667, 0.3333, 0.4535], ["Ga", 0.3333, 0.6667, 0.4535], ["Ga", 0.3333, 0.1667, 0.4535], ["Ga", 0.5, 0.5, 0.4535], ["Ga", 0.6667, 0.8333, 0.4535], ["Ga", 0.5, 0.0, 0.4535], ["Ga", 0.6667, 0.3333, 0.4535], ["Ga", 0.8333, 0.6667, 0.4535], ["Ga", 0.8333, 0.1667, 0.4535], ["N", 0.1667, 0.6667, 0.4408], ["N", 0.3333, 1.0, 0.4408], ["N", 0.1667, 0.1667, 0.4408], ["N", 0.3333, 0.5, 0.4408], ["N", 0.5, 0.8333, 0.4408], ["N", 0.5, 0.3333, 0.4408], ["N", 0.6667, 0.6667, 0.4408], ["N", 0.8333, 1.0, 0.4408], ["N", 0.6667, 0.1667, 0.4408], ["N", 0.8333, 0.5, 0.4408], ["N", 0.0, 0.8333, 0.4408], ["N", 1.0, 0.3333, 0.4408], ["Ga", 0.1667, 0.6667, 0.4019], ["Ga", 0.3333, 1.0, 0.4019], ["Ga", 0.1667, 0.1667, 0.4019], ["Ga", 0.3333, 0.5, 0.4019], ["Ga", 0.5, 0.8333, 0.4019], ["Ga", 0.5, 0.3333, 0.4019], ["Ga", 0.6667, 0.6667, 0.4019], ["Ga", 0.8333, 1.0, 0.4019], ["Ga", 0.6667, 0.1667, 0.4019], ["Ga", 0.8333, 0.5, 0.4019], ["Ga", 0.0, 0.8333, 0.4019], ["Ga", 1.0, 0.3333, 0.4019], ["N", 0.0, 0.5, 0.3893], ["N", 0.1667, 0.8333, 0.3893], ["N", 0.0, 0.0, 0.3893], ["N", 0.1667, 0.3333, 0.3893], ["N", 0.3333, 0.6667, 0.3893], ["N", 0.3333, 0.1667, 0.3893], ["N", 0.5, 0.5, 0.3893], ["N", 0.6667, 0.8333, 0.3893], ["N", 0.5, 0.0, 0.3893], ["N", 0.6667, 0.3333, 0.3893], ["N", 0.8333, 0.6667, 0.3893], ["N", 0.8333, 0.1667, 0.3893], ["Ga", 0.0, 0.5, 0.3504], ["Ga", 0.1667, 0.8333, 0.3504], ["Ga", 0.0, 0.0, 0.3504], ["Ga", 0.1667, 0.3333, 0.3504], ["Ga", 0.3333, 0.6667, 0.3504], ["Ga", 0.3333, 0.1667, 0.3504], ["Ga", 0.5, 0.5, 0.3504], ["Ga", 0.6667, 0.8333, 0.3504], ["Ga", 0.5, 0.0, 0.3504], ["Ga", 0.6667, 0.3333, 0.3504], ["Ga", 0.8333, 0.6667, 0.3504], ["Ga", 0.8333, 0.1667, 0.3504], ["N", 0.1667, 0.6667, 0.3377], ["N", 0.3333, 1.0, 0.3377], ["N", 0.1667, 0.1667, 0.3377], ["N", 0.3333, 0.5, 0.3377], ["N", 0.5, 0.8333, 0.3377], ["N", 0.5, 0.3333, 0.3377], ["N", 0.6667, 0.6667, 0.3377], ["N", 0.8333, 1.0, 0.3377], ["N", 0.6667, 0.1667, 0.3377], ["N", 0.8333, 0.5, 0.3377], ["N", 0.0, 0.8333, 0.3377], ["N", 1.0, 0.3333, 0.3377], ["H", 0.3333, 1.0, 0.3175], ["H", 0.1667, 0.1667, 0.3175], ["H", 0.3333, 0.5, 0.3175], ["H", 0.5, 0.8333, 0.3175], ["H", 0.6667, 0.6667, 0.3175], ["H", 0.6667, 0.1667, 0.3175], ["H", 0.8333, 0.5, 0.3175], ["H", 0.0, 0.8333, 0.3175], ["H", 1.0, 0.3333, 0.3175], ["Ga", 0.9874, 0.4899, 0.0008], ["Ga", 0.1782, 0.822, 0.997], ["Ga", 0.0013, 0.0006, 0.0024], ["Ga", 0.1666, 0.3387, 0.0021], ["Ga", 0.323, 0.673, 0.9981], ["Ga", 0.3297, 0.1624, 0.0026], ["Ga", 0.5021, 0.502, 0.0001], ["Ga", 0.663, 0.8261, 0.9991], ["Ga", 0.5069, 0.9945, 0.0026], ["Ga", 0.6609, 0.3195, 0.9979], ["Ga", 0.829, 0.661, 0.9998], ["Ga", 0.8317, 0.1641, 0.9996], ["N", 0.1524, 0.6529, 0.0143], ["N", 0.3356, 0.9958, 0.012], ["N", 0.1644, 0.1681, 0.0139], ["N", 0.3349, 0.5066, 0.0112], ["N", 0.4975, 0.8237, 0.0133], ["N", 0.4994, 0.3305, 0.0115], ["N", 0.668, 0.6657, 0.0141], ["N", 0.8316, 0.9961, 0.0114], ["N", 0.6699, 0.1651, 0.0145], ["N", 0.8217, 0.492, 0.0126], ["N", 0.0071, 0.8321, 0.0091], ["N", 0.9966, 0.3298, 0.014], ["Ga", 0.1648, 0.6645, 0.0519], ["Ga", 0.3333, 0.9984, 0.0514], ["Ga", 0.1664, 0.1676, 0.0525], ["Ga", 0.3343, 0.5025, 0.0509], ["Ga", 0.4996, 0.8309, 0.0517], ["Ga", 0.5019, 0.3341, 0.0511], ["Ga", 0.667, 0.6669, 0.0518], ["Ga", 0.8319, 0.9996, 0.0513], ["Ga", 0.6679, 0.1677, 0.0522], ["Ga", 0.8313, 0.4985, 0.0512], ["Ga", 0.0014, 0.8319, 0.0506], ["Ga", 0.9992, 0.3335, 0.052], ["N", 0.0, 0.5, 0.0642], ["N", 0.1667, 0.8333, 0.0642], ["N", 0.0, 0.0, 0.0642], ["N", 0.1667, 0.3333, 0.0642], ["N", 0.3333, 0.6667, 0.0642], ["N", 0.3333, 0.1667, 0.0642], ["N", 0.5, 0.5, 0.0642], ["N", 0.6667, 0.8333, 0.0642], ["N", 0.5, 0.0, 0.0642], ["N", 0.6667, 0.3333, 0.0642], ["N", 0.8333, 0.6667, 0.0642], ["N", 0.8333, 0.1667, 0.0642], ["Ga", 0.0, 0.5, 0.103], ["Ga", 0.1667, 0.8333, 0.103], ["Ga", 0.0, 0.0, 0.103], ["Ga", 0.1667, 0.3333, 0.103], ["Ga", 0.3333, 0.6667, 0.103], ["Ga", 0.3333, 0.1667, 0.103], ["Ga", 0.5, 0.5, 0.103], ["Ga", 0.6667, 0.8333, 0.103], ["Ga", 0.5, 0.0, 0.103], ["Ga", 0.6667, 0.3333, 0.103], ["Ga", 0.8333, 0.6667, 0.103], ["Ga", 0.8333, 0.1667, 0.103], ["N", 0.1667, 0.6667, 0.1157], ["N", 0.3333, 1.0, 0.1157], ["N", 0.1667, 0.1667, 0.1157], ["N", 0.3333, 0.5, 0.1157], ["N", 0.5, 0.8333, 0.1157], ["N", 0.5, 0.3333, 0.1157], ["N", 0.6667, 0.6667, 0.1157], ["N", 0.8333, 1.0, 0.1157], ["N", 0.6667, 0.1667, 0.1157], ["N", 0.8333, 0.5, 0.1157], ["N", 0.0, 0.8333, 0.1157], ["N", 1.0, 0.3333, 0.1157], ["Ga", 0.1667, 0.6667, 0.1545], ["Ga", 0.3333, 1.0, 0.1545], ["Ga", 0.1667, 0.1667, 0.1545], ["Ga", 0.3333, 0.5, 0.1545], ["Ga", 0.5, 0.8333, 0.1545], ["Ga", 0.5, 0.3333, 0.1545], ["Ga", 0.6667, 0.6667, 0.1545], ["Ga", 0.8333, 1.0, 0.1545], ["Ga", 0.6667, 0.1667, 0.1545], ["Ga", 0.8333, 0.5, 0.1545], ["Ga", 0.0, 0.8333, 0.1545], ["Ga", 1.0, 0.3333, 0.1545], ["N", 0.0, 0.5, 0.1672], ["N", 0.1667, 0.8333, 0.1672], ["N", 0.0, 0.0, 0.1672], ["N", 0.1667, 0.3333, 0.1672], ["N", 0.3333, 0.6667, 0.1672], ["N", 0.3333, 0.1667, 0.1672], ["N", 0.5, 0.5, 0.1672], ["N", 0.6667, 0.8333, 0.1672], ["N", 0.5, 0.0, 0.1672], ["N", 0.6667, 0.3333, 0.1672], ["N", 0.8333, 0.6667, 0.1672], ["N", 0.8333, 0.1667, 0.1672], ["Ga", 0.0, 0.5, 0.206], ["Ga", 0.1667, 0.8333, 0.206], ["Ga", 0.0, 0.0, 0.206], ["Ga", 0.1667, 0.3333, 0.206], ["Ga", 0.3333, 0.6667, 0.206], ["Ga", 0.3333, 0.1667, 0.206], ["Ga", 0.5, 0.5, 0.206], ["Ga", 0.6667, 0.8333, 0.206], ["Ga", 0.5, 0.0, 0.206], ["Ga", 0.6667, 0.3333, 0.206], ["Ga", 0.8333, 0.6667, 0.206], ["Ga", 0.8333, 0.1667, 0.206], ["N", 0.1667, 0.6667, 0.2187], ["N", 0.3333, 1.0, 0.2187], ["N", 0.1667, 0.1667, 0.2187], ["N", 0.3333, 0.5, 0.2187], ["N", 0.5, 0.8333, 0.2187], ["N", 0.5, 0.3333, 0.2187], ["N", 0.6667, 0.6667, 0.2187], ["N", 0.8333, 1.0, 0.2187], ["N", 0.6667, 0.1667, 0.2187], ["N", 0.8333, 0.5, 0.2187], ["N", 0.0, 0.8333, 0.2187], ["N", 1.0, 0.3333, 0.2187], ["H", 0.3333, 1.0, 0.239], ["H", 0.1667, 0.1667, 0.239], ["H", 0.3333, 0.5, 0.239], ["H", 0.5, 0.8333, 0.239], ["H", 0.6667, 0.6667, 0.239], ["H", 0.6667, 0.1667, 0.239], ["H", 0.8333, 0.5, 0.239], ["H", 0.0, 0.8333, 0.239], ["H", 1.0, 0.3333, 0.239], ["O", 0.8342, 0.2128, 0.6741], ["P", 0.3294, 0.9098, 0.705], ["O", 0.1376, 0.4598, 0.728], ["O", 0.4919, 0.549, 0.5895], ["N", 0.169, 0.8828, 0.8256], ["O", 0.0417, 0.8747, 0.7095], ["P", 0.2081, 0.7661, 0.8257], ["Be", 0.2765, 0.9597, 0.6575], ["O", 0.4268, 0.2649, 0.6697], ["P", 0.7329, 0.4211, 0.8513], ["N", 0.1487, 0.6622, 0.8011], ["N", 0.2549, 0.2239, 0.9217], ["O", 0.7067, 0.8782, 0.5941], ["N", 0.611, 0.9718, 0.6679], ["O", 0.4195, 0.064, 0.8472], ["O", 0.433, 0.8003, 0.9283], ["O", 0.3356, 0.1419, 0.5906], ["N", 0.5117, 0.0485, 0.5924], ["O", 0.2209, 0.8112, 0.9204], ["O", 0.3818, 0.8336, 0.8293], ["N", 0.8715, 0.3538, 0.7191], ["O", 0.7203, 0.3725, 0.8799], ["O", 0.8517, 0.2001, 0.815], ["Be", 0.2764, 0.0317, 0.8359], ["O", 0.9613, 0.056, 0.5917], ["O", 0.1939, 0.1162, 0.6943], ["P", 0.334, 0.8349, 0.9418], ["N", 0.6303, 0.0289, 0.8383], ["P", 0.1927, 0.2446, 0.8489], ["P", 0.6612, 0.1742, 0.6044], ["O", 0.5305, 0.5316, 0.9641], ["O", 0.379, 0.4829, 0.6322], ["O", 0.2179, 0.2996, 0.6635], ["O", 0.2346, 0.3398, 0.7563], ["O", 0.8409, 0.3344, 0.9211], ["O", 0.462, 0.9094, 0.8776], ["N", 0.1671, 0.673, 0.8532], ["P", 0.6684, 0.6562, 0.9528], ["O", 0.1313, 0.1967, 0.8782], ["N", 0.0314, 0.2453, 0.92], ["P", 0.1844, 0.1068, 0.9462], ["Be", 0.0873, 0.1929, 0.756], ["N", 0.001, 0.4986, 0.5984], ["P", 0.0273, 0.2407, 0.9506], ["O", 0.8384, 0.2326, 0.8655], ["O", 0.9709, 0.2188, 0.7426], ["O", 0.659, 0.8413, 0.7042], ["P", 0.6079, 0.9417, 0.6983], ["O", 0.2398, 0.3486, 0.5913], ["P", 0.0715, 0.7746, 0.6877], ["N", 0.3018, 0.0018, 0.7267], ["O", 0.3457, 0.0265, 0.6313], ["P", 0.5793, 0.0842, 0.9476], ["O", 0.2579, 0.5642, 0.7718], ["P", 0.1666, 0.0116, 0.722], ["N", 0.2705, 0.7644, 0.9698], ["P", 0.4244, 0.5342, 0.7043], ["N", 0.932, 0.635, 0.6829], ["P", 0.3489, 0.4916, 0.6025], ["N", 0.666, 0.6437, 0.9217], ["P", 0.751, 0.1804, 0.8405], ["N", 0.6654, 0.2487, 0.9605], ["O", 0.6356, 0.8361, 0.8982], ["N", 0.8288, 0.0525, 0.6353], ["P", 0.9727, 0.628, 0.6123], ["O", 0.4103, 0.0049, 0.9469], ["O", 0.6798, 0.7943, 0.9634], ["O", 0.9951, 0.4862, 0.885], ["O", 0.0481, 0.1071, 0.9599], ["N", 0.1224, 0.9533, 0.9376], ["Be", 0.5236, 0.4415, 0.8682], ["O", 0.2972, 0.164, 0.9671], ["P", 0.2675, 0.4608, 0.6562], ["P", 0.4742, 0.9612, 0.849], ["O", 0.773, 0.7274, 0.666], ["N", 0.1471, 0.4679, 0.6405], ["O", 0.2911, 0.4009, 0.8485], ["P", 0.1133, 0.5282, 0.7861], ["O", 0.2526, 0.8827, 0.5897], ["O", 0.6876, 0.468, 0.6636], ["P", 0.1686, 0.2865, 0.9044], ["O", 0.7945, 0.646, 0.9638], ["O", 0.6179, 0.4534, 0.8453], ["P", 0.6019, 0.6877, 0.899], ["N", 0.6815, 0.1822, 0.6343], ["P", 0.0064, 0.2459, 0.809], ["O", 0.6945, 0.3122, 0.5909], ["P", 0.3039, 0.2572, 0.6836], ["O", 0.6277, 0.0609, 0.9214], ["P", 0.8289, 0.3224, 0.95], ["O", 0.3515, 0.3623, 0.7067], ["O", 0.5935, 0.9971, 0.9705], ["O", 0.4142, 0.2963, 0.8811], ["P", 0.1467, 0.5564, 0.6163], ["O", 0.2572, 0.4389, 0.898], ["O", 0.5743, 0.5818, 0.6979], ["Be", 0.6825, 0.7301, 0.6888], ["O", 0.9222, 0.459, 0.9653], ["Be", 0.3483, 0.5023, 0.8727], ["O", 0.1312, 0.6874, 0.6255], ["O", 0.9727, 0.7057, 0.5861], ["O", 0.7776, 0.134, 0.5901], ["Be", 0.5413, 0.9083, 0.9033], ["N", 0.8635, 0.6216, 0.6309], ["O", 0.1209, 0.8708, 0.6627], ["O", 0.0286, 0.1681, 0.7877], ["P", 0.981, 0.3609, 0.7401], ["O", 0.6422, 0.2495, 0.6926], ["N", 0.8787, 0.2087, 0.962], ["P", 0.2633, 0.4808, 0.7468], ["O", 0.4999, 0.2346, 0.9228], ["N", 0.1959, 0.7601, 0.7003], ["N", 0.4029, 0.5801, 0.7322], ["Be", 0.8434, 0.3459, 0.8893], ["P", 0.1574, 0.9053, 0.9099], ["O", 0.3815, 0.9952, 0.6793], ["O", 0.7033, 0.0837, 0.7143], ["O", 0.2895, 0.0432, 0.8968], ["P", 0.815, 0.614, 0.6621], ["P", 0.766, 0.2364, 0.7011], ["N", 0.986, 0.442, 0.767], ["O", 0.1156, 0.0724, 0.7425], ["P", 0.8225, 0.0187, 0.6057], ["O", 0.1528, 0.36, 0.9654], ["N", 0.8858, 0.5473, 0.844], ["N", 0.3451, 0.5575, 0.6796], ["P", 0.0145, 0.5743, 0.8609], ["O", 0.0966, 0.4085, 0.8088], ["O", 0.7058, 0.2926, 0.8324], ["O", 0.2451, 0.1569, 0.8377], ["P", 0.3845, 0.2051, 0.9051], ["O", 0.0479, 0.8274, 0.8906], ["O", 0.0501, 0.2093, 0.8362], ["N", 0.5151, 0.5823, 0.8772], ["P", 0.7333, 0.0969, 0.6527], ["Be", 0.5911, 0.3283, 0.6752], ["O", 0.4603, 0.8878, 0.7124], ["P", 0.3566, 0.0241, 0.6022], ["N", 0.2872, 0.6, 0.597]]}, "definitions": "The barrier for holes is the channel's valence edge less the insulator's, and that for electrons is the insulator's conduction edge less the channel's. By our own rule, the glass's valence edge passes over one filled level for every 20 anions, which in oxides usually puts it 0.2 to 0.7 eV under the highest, and with nitrogen can put it further. Its conduction edge passes over up to as many empty levels that are spread over fewer than ten atoms.", "notes_on_the_results": {"why_null": "Most of this design's stacks have no gap, so charge can cross their interfaces and pin the line-up. The mean barriers are left null, as are those of each stack with no gap."}, "run_times": ["r²SCAN and HSE06 on the channel's crystal (4 atoms): 11 s on 16 vCPUs (Intel Xeon).", "melt, quench and vibrations of the glass with PET-MAD, 6 runs (117 atoms): 3,061 to 3,992 s each on 4 vCPUs (AMD EPYC).", "r²SCAN relaxation of the glass in the DFT code, 6 runs (117 atoms): 404 to 1,073 s each on 16 vCPUs (Intel Xeon).", "levels of the glass in the DFT code, once with HSE06 and twice with dielectric-dependent PBE0, 6 runs (117 atoms): 162 to 527 s each on 16 vCPUs (AMD EPYC, Intel Xeon).", "melt and quench of the insulator on the channel with PET-MAD, 10 runs (307 atoms): 1,190 to 2,684 s each on 16 vCPUs (AMD EPYC, Intel Xeon).", "r²SCAN relaxation of the stack in the DFT code, 10 runs (397 atoms): 537 to 1,318 s each on 16 vCPUs (AMD EPYC, Intel Xeon)."]}